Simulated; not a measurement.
{"formula": "Pb(N3)Cl", "space_group": "P2_1/m", "property": "spin–orbit splittings at the band edges", "method": {"name": "r²SCAN with spin–orbit coupling", "program": "dft", "known_error": "In our tests on 11 semiconductors with no atom heavier than tellurium, r²SCAN's split-off energies were typically 5% under the measured ones (in Carrier and Wei, arXiv:cond-mat/0403409), while its gaps are usually too narrow, and its spin splittings have had only one test against measurement (Sakano et al., arXiv:1205.3005)."}, "notes": ["The bands, and so the gap, were made self-consistent with spin–orbit coupling, with no atom moved.", "The crystal has an inversion, which with time reversal keeps every level twofold, so no band's spins are split.", "Coordinates of k are in the reciprocal axes of the conventional cell.", "The remaining notes are on the crystal's structure and ground state.", "r²SCAN makes azides too stable beside N₂. So an azide can seem stable though the real one would release energy by giving off N₂.", "Without spin–orbit coupling, the gap in r²SCAN of a halide of Tl or Pb is typically about 10% too narrow.", "With spin–orbit coupling a gap in r²SCAN is usually too narrow, so it needn't be nearer the real one than the gap without."], "structure": {"cell": {"a": 5.416, "b": 4.248, "c": 7.599, "beta": 100.84}, "sites": [["Pb", "2e", 0.1668, 0.25, 0.2641], ["N", "2e", 0.1288, 0.25, 0.8777], ["N", "2e", 0.3435, 0.25, 0.8645], ["N", "2e", 0.5552, 0.25, 0.8555], ["Cl", "2e", 0.7384, 0.25, 0.4512]], "relaxed_in": "r²SCAN", "starting_structure": "a calculated one from the Open Quantum Materials Database"}, "values": {"r²SCAN_gap_without_the_coupling_eV": 3.24, "r²SCAN_gap_with_the_coupling_eV": 2.6, "valence_top_at": "near k = (0.5, 0.42, −0.5)", "conduction_bottom_at": "near k = (0, 0.09, 0.5)", "valence_spin_splitting_meV": 0, "valence_spin_splitting_coefficient_α_eV_Å": 0, "conduction_spin_splitting_meV": 0, "conduction_spin_splitting_coefficient_α_eV_Å": 0}, "ground_state": {"method": "r²SCAN", "program": "dft", "energy_above_hull_meV_per_atom": 293, "magnetic_order": "none"}, "notes_on_the_results": {"notes": ["Without the coupling, neither edge is a threefold level that lies clear of the other bands, so no split-off energy is given."]}, "run_times": {"this_property": ["r²SCAN+SOC single point with band energies (10 atoms, 60 k-points, with a search for the band edges over many further k-points): 9 s on 16 vCPUs (AMD EPYC)."]}}